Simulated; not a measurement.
{"formula": "SrCrTi(PO4)3", "space_group": "R3c", "property": "refractive index and optical absorption", "method": {"name": "r²SCAN+U by independent particles, moved to HSE06's gap, without excitons, local fields, phonons or spin–orbit coupling", "program": "dft", "known_error": "We have no test on magnets, and in our tests on 54 other crystals with direct gaps over 1.2 eV, it missed the refractive index measured below the gap by 3% on average."}, "notes": ["In a magnet one shift for all transitions is crude, and those within an ion's own shell, which colour many such crystals, are missing.", "The onsets share the error of HSE06's gap. In our tests on 44 magnetic insulators of 3d metals, HSE06 missed the measured gap, mostly an edge of absorption, by 0.7 eV on average, and was usually too wide.", "Coordinates of k are in the reciprocal axes of the conventional cell.", "The remaining notes are on the crystal's structure and ground state.", "In our tests on oxides, the gap in r²SCAN with a U missed measured ones by 0.5 eV on average, and was about as often too wide as too narrow.", "r²SCAN+U can choose the wrong magnetic order, or give one to a crystal that really has none."], "values": {"refractive_index_at_long_wavelengths": 1.76, "electronic_permittivity": 3.09, "refractive_index_at_589_nm": 1.79, "refractive_index_at_589_nm_by_polarisation": {"across c": 1.78, "along c": 1.82}, "birefringence_at_long_wavelengths": 0.037, "birefringence_at_589_nm": 0.039, "abbe_number": 29, "onset_of_direct_absorption_at_1_per_μm_eV": 3.96, "onset_above_band_gap_eV": 0.05, "onset_of_direct_absorption_at_10_per_μm_eV": 4.9, "direct_absorption_at_589_nm_per_μm": 0, "efficiency_of_an_ideal_solar_cell_0.5_μm_thick_by_direct_absorption_percent": 0.0}, "structure": {"cell": {"a": 8.474, "c": 22.562}, "sites": [["Sr", "6a", 0, 0, 0.0002], ["Cr", "6a", 0, 0, 0.1467], ["Ti", "6a", 0, 0, 0.3496], ["P", "18b", 0.0012, 0.2869, 0.2477], ["O", "18b", 0.0343, 0.1936, 0.9076], ["O", "18b", 0.0394, 0.2102, 0.1925], ["O", "18b", 0.1632, 0.464, 0.9707], ["O", "18b", 0.164, 0.4778, 0.2561]], "relaxed_in": "r²SCAN+U (U = 1 eV on Cr and 1.4 eV on Ti)", "starting_structure": "a guess, made by putting other elements into a known structure and scaling its cell"}, "ground_state": {"method": "r²SCAN+U", "program": "dft", "energy_above_hull_meV_per_atom": 2, "magnetic_order": "antiferromagnetic"}, "notes_on_the_results": {"notes": ["Every transition is moved up by 1.33 eV, which makes the least direct gap 3.95 eV, as in HSE06. The band gap in HSE06 is 3.91 eV, and without phonons nothing is absorbed between the two.", "The transition across r²SCAN+U's least direct gap, at the zone-boundary point k = (0, 0.5, 1), is weak: its Kane energy 2|p|²/m is 0.01 eV, as a mean over polarisations. That is summed over the 2 transitions within about 0.03 eV of the lowest. No transition at that point up to 3.0 eV higher has a mean Kane energy of 1 eV.", "The polarisations' onsets lie close together: their spread, from where one reaches 1 per μm to where all do, is 0.04 eV.", "Up to 11 eV, the mean ε₂, smoothed by 0.1 eV, has 6 peaks, of which the lowest in energy and the most prominent are 0.69 at 4.2 eV, 2.5 at 5.4 eV, 1.9 at 6.1 eV and 2.1 at 7.5 eV."]}, "run_times": {"this_property": ["HSE06 single point with band energies (36 atoms, 16 k-points, bands at 4 k-points, spin-polarised): 2.1 min on 16 vCPUs (AMD EPYC).", "r²SCAN+U single point with independent-particle optics (36 atoms, 108 k-points, 256 bands, k·p interpolation between the k-points, spin-polarised): 2.6 min on 16 vCPUs (AMD EPYC).", "r²SCAN+U single point with independent-particle optics (36 atoms, 108 k-points, 1 k-point for the optics, 85 empty bands, spin-polarised): 92 s on 16 vCPUs (AMD EPYC).", "Together these used 1.7 vCPU-hours."]}}